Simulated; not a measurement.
{"step": "a step that breaks Ge91–H194 and O187–H196 and forms Ge91–Cl195 and H194–H196, which the search gave in place of Ge–H + HCl → Ge–Cl + H₂", "site": "a dangling bond on Ge, backed by two Ge and one O", "place": "0.9 Å into the Ge from interface 1, Ge(001) under GeO₂", "stack": "GeO₂ on Ge(001)", "model": "The clean cell has 193 atoms and is 11.4 × 11.4 Å in the plane. It repeats 18 Å of Ge and 11 Å of amorphous GeO₂, with no vacuum. In the plane the Ge has r²SCAN's lattice constant (a = 5.677 Å). The film is one small, fully bonded network of about 3.6 g/cm³, which stands in for the glass. The channel's atoms with one, two and three bonds to O number 4, 4 and 0 at interface 1, and 1, 4 and 3 at interface 2. The cell is one of 48 networks that were annealed by switching bonds under a model of springs, with six H atoms on chosen sorts of site. The learned potential PET-MAD relaxed the lowest, and r²SCAN chose among eight for a low energy, a clean gap, a small field in the channel and a usual density. The cell was aged until 47 anneals and pushes with PET-MAD proposed nothing that r²SCAN put 0.01 eV lower. r²SCAN then relaxed its atoms and its period. A real interface has many local structures, and this is only one.", "method": "Plane-wave PAW DFT in our DFT code, with waves that fade out about a cutoff of 510 eV and end at 561, the one k-point (¼, ¼, ¼) and 0.01 eV of Gaussian smearing. A model of springs sketched routes for this step, with its possible partners and the sides from which they meet. PET-MAD and another learned potential followed those, and proposed 3 routes. The meta-GGA r²SCAN took a single point at each one's top, and relaxed the ends of each, with all atoms free in a fixed lattice. It ran a climbing-image nudged elastic band of five inner images on 1 of them. The screened hybrid HSE06 then relaxed that route's ends and band again. The values in the double range-separated hybrid HISS are single points on HSE06's structures. The values in r²SCAN+rVV10 and the GGA RPBE are single points on r²SCAN's structures. The periodic images of each stage's fitted dipole are removed by this study's own model of layered dielectrics. Every functional's start, top and end were solved with a search for lower electronic states. This is one step at one site of one model, and another mechanism can be lower. The energies have no vibrations, tunnelling or temperature.", "known_errors": "Against 10 measured activation energies of H₂'s reaction with dangling bonds and of the H's loss, with zero-point terms, HSE06 was 0.35 eV off on average (16% of their size). That missed our marks, but beat predicting no change between like cases. The others' mean misses were: HISS 0.36 eV (17%), r²SCAN 0.39 eV (18%). At the Si and Ge of a channel, its barriers counted from H₂ in the gas were on average 0.33 eV too low (21%), and its energies to free an H atom 0.48 eV too high (18%). Some of the measured barriers count from H₂ dissolved in the oxide, which could move that first error by 0.1 eV (6%) either way. Those are all in Si, SiGe, SiC or SiO₂, and no other material's, passivant's or step's energy was checked. In 162 cases drawn at random, a wider search from another seed found a top over 0.1 eV lower in r²SCAN for 11, by up to 1.05 eV (65% of its barrier). In 124 cases, VASP's r²SCAN barrier on the same structures differed by 0.01 eV on average (0.9%). A site alone was relaxed once from the clean stack's structure, with no search for lower forms. ", "notes": ["The path was begun for the named step, so a more direct one between these ends can be much lower.", "In HSE06 and r²SCAN the step between the relaxed ends differs from its name, as O187–H196 also breaks and Cl195–H196 is parted at both ends.", "In r²SCAN another route's end, with the products placed otherwise, lies 1.12 eV under this one's, so the barrier from there is that much higher."], "conventions": "The reaction energy is the end's less the start's. Each is this route's own local minimum, with the reactants or the products side by side, and their lowest form can lie well under it. Atoms keep their numbers in the clean stack, but for added ones and the site's own H, which follow those, and z runs across the layers. Each near atom is given in one periodic image, so a bond may cross the cell's edge. An IAO charge is an atom's charge in our DFT code's intrinsic atomic orbitals.", "bonds_in_HSE06": {"broken": ["Ge91–H194", "O187–H196"], "formed": ["Ge91–Cl195", "H194–H196"]}, "barrier_eV": {"HSE06": 1.2, "HISS": 1.27, "r²SCAN": 1.13, "r²SCAN+rVV10": 1.13, "RPBE": 1.11}, "reverse_barrier_eV": {"HSE06": 0.14, "HISS": 0.15, "r²SCAN": 0.15, "r²SCAN+rVV10": 0.14, "RPBE": 0.19}, "reaction_energy_eV": {"HSE06": 1.06, "HISS": 1.12, "r²SCAN": 0.98, "r²SCAN+rVV10": 0.99, "RPBE": 0.92}, "eV over the neutral passivated site alone and HCl in the gas": {"start": {"HSE06": 0.65, "HISS": 0.69, "r²SCAN": 0.33, "r²SCAN+rVV10": -0.02, "RPBE": 1.12}, "top": {"HSE06": 1.85, "HISS": 1.96, "r²SCAN": 1.46, "r²SCAN+rVV10": 1.11, "RPBE": 2.22}, "end": {"HSE06": 1.71, "HISS": 1.81, "r²SCAN": 1.31, "r²SCAN+rVV10": 0.97, "RPBE": 2.03}}, "eV over the neutral passivated site alone and H₂ in the gas": {"start": {"HSE06": 0.32, "HISS": 0.38, "r²SCAN": 0.26, "r²SCAN+rVV10": 0.13, "RPBE": 0.49}, "top": {"HSE06": 1.52, "HISS": 1.65, "r²SCAN": 1.39, "r²SCAN+rVV10": 1.26, "RPBE": 1.59}, "end": {"HSE06": 1.37, "HISS": 1.5, "r²SCAN": 1.24, "r²SCAN+rVV10": 1.12, "RPBE": 1.4}}, "reaction_energy_between_the_separated_parts_eV": {"HSE06": 0.34, "HISS": 0.31, "r²SCAN": 0.07, "r²SCAN+rVV10": -0.14, "RPBE": 0.63}, "agreement_of_the_functionals": {"spread_of_the_barrier": "0.16 eV, or 13% of HSE06's barrier", "all_give_the_reaction_energy_one_sign": true}, "paths": {"HSE06": {"distance_along_it_angstrom": [0.0, 0.82, 1.83, 2.7, 3.68, 4.43, 5.44], "uncorrected_energy_eV": [0.0, 0.19, 0.39, 1.18, 1.09, 1.06, 1.03], "lengths_angstrom": {"Ge91–H194": [1.51, 1.52, 1.53, 1.8, 2.08, 2.27, 2.47], "Ge91–Cl195": [2.97, 3.07, 3.12, 2.95, 2.77, 2.39, 2.28], "O187–H196": [1.02, 1.59, 2.43, 2.61, 2.67, 2.53, 2.66], "H194–H196": [2.79, 2.63, 1.81, 0.85, 0.77, 0.76, 0.75], "Cl195–H196": [1.88, 1.34, 1.3, 1.94, 2.66, 2.61, 3.02]}}, "r²SCAN": {"distance_along_it_angstrom": [0.0, 0.83, 1.88, 2.71, 3.49, 4.4, 5.34], "uncorrected_energy_eV": [0.0, 0.18, 0.43, 1.11, 1.03, 0.99, 0.96], "lengths_angstrom": {"Ge91–H194": [1.51, 1.52, 1.53, 1.82, 2.05, 2.31, 2.48], "Ge91–Cl195": [3.01, 3.1, 3.13, 2.99, 2.89, 2.41, 2.31], "O187–H196": [1.03, 1.59, 2.42, 2.56, 2.62, 2.53, 2.55], "H194–H196": [2.81, 2.65, 1.7, 0.83, 0.77, 0.75, 0.75], "Cl195–H196": [1.86, 1.35, 1.3, 2.0, 2.61, 2.65, 3.01]}}}, "hydrogen's_vibrations_in_r²SCAN": {"moving_atoms_with_all_others_held": ["H194", "H196"], "harmonic_modes_per_cm": {"start": [580, 680, 710, 1166, 2177, 2523], "top": ["362i", 495, 737, 935, 1215, 2934], "end": [150, 312, 396, 463, 525, 4282]}, "zero_point_energy_to_add_eV": {"barrier": {"H": -0.094, "D": -0.067}, "reverse_barrier": {"H": 0.012, "D": 0.008}, "reaction_energy": {"H": -0.106, "D": -0.075}}}, "rates": {"about": "Estimates as (kT/h) exp(−barrier/kT), with any zero-point term above, and with no entropy or tunnelling. They are for atoms that already lie as at that end, so the supply of a reactant isn't in them. A barrier under 0.15 eV has none, nor has a path with no top between its ends, or an end that is held or that lies over a dip. The isotope ratio is from the harmonic partition functions of the modes above. An error of 0.1 eV is a factor of 18 at 125 °C, and of 6 at 400 °C.", "forward at 125 °C": {"log10_per_second": {"HSE06": -1.1, "HISS": -2.0, "r²SCAN": -0.2, "r²SCAN+rVV10": -0.2, "RPBE": 0.1}, "spread_in_decades": 2.1, "rate_over_that_with_D_for_every_moving_H": 2.3}, "forward at 400 °C": {"log10_per_second": {"HSE06": 4.9, "HISS": 4.3, "r²SCAN": 5.4, "r²SCAN+rVV10": 5.4, "RPBE": 5.5}, "spread_in_decades": 1.2, "rate_over_that_with_D_for_every_moving_H": 1.7}, "reverse at 125 °C": {"log10_per_second": {"HSE06": 11.0, "HISS": 10.9, "r²SCAN": 10.9, "r²SCAN+rVV10": 11.0, "RPBE": 10.4}, "spread_in_decades": 0.6, "rate_over_that_with_D_for_every_moving_H": 1.7}, "reverse at 400 °C": {"log10_per_second": {"HSE06": 12.0, "HISS": 11.9, "r²SCAN": 11.9, "r²SCAN+rVV10": 12.0, "RPBE": 11.6}, "spread_in_decades": 0.4, "rate_over_that_with_D_for_every_moving_H": 1.7}}, "electrons_in_HSE06": {"gap of Ge, eV": 0.67, "start": {"iao_charges": {"H194": -0.05, "Cl195": -0.49, "H196": 0.38, "Ge91": 0.59}}, "top": {"iao_charges": {"H194": 0.01, "Cl195": -0.48, "H196": 0.18, "Ge91": 0.71}}, "end": {"iao_charges": {"H194": 0.02, "Cl195": -0.29, "H196": 0.02, "Ge91": 0.74}}}, "ends_in_HSE06": {"start": [{"atom": "H194", "bonds_angstrom": {"Ge91": 1.515}}, {"atom": "Cl195", "bonds_angstrom": {}}, {"atom": "H196", "bonds_angstrom": {"O187": 1.017}}, {"atom": "Ge91", "bonds_angstrom": {"H194": 1.515, "O165": 1.783, "Ge81": 2.427, "Ge88": 2.456}, "bond_angles_degrees": [89.5, 106.4, 109.0, 114.6, 117.1, 117.2]}], "end": [{"atom": "H194", "bonds_angstrom": {"H196": 0.751}}, {"atom": "Cl195", "bonds_angstrom": {"Ge91": 2.28}}, {"atom": "H196", "bonds_angstrom": {"H194": 0.751}}, {"atom": "Ge91", "bonds_angstrom": {"O165": 1.758, "Cl195": 2.28, "Ge88": 2.431, "Ge81": 2.538}, "bond_angles_degrees": [80.0, 85.1, 87.3, 111.2, 127.8, 163.3]}]}, "near_atoms_in_HSE06_angstrom": {"start": {"H196": [-1.03, -0.86, 1.19], "H194": [1.28, -0.05, -0.14], "Cl195": [-1.88, 0.01, -0.25], "Ge91": [0.77, -0.45, -1.51], "O156": [0.07, 1.88, 1.07], "O165": [-0.05, -2.02, -1.3], "O187": [-1.03, -1.62, 1.87], "Ge88": [-0.42, 1.26, -2.81], "O145": [2.81, 1.81, 0.21], "Ge126": [1.71, 2.39, 1.45], "Ge122": [-1.44, 2.76, 1.29], "O148": [1.81, -1.96, 1.99], "Ge117": [0.44, -1.76, 2.99], "Ge94": [-1.6, -2.79, -1.62], "Ge127": [-2.52, -2.63, 1.41], "O137": [0.34, -0.21, 3.69], "O185": [-2.71, 1.91, 2.1], "O150": [-2.19, 3.22, -0.21], "O182": [-2.11, -3.46, -0.03], "Ge81": [2.42, -1.52, -2.93], "O164": [-4.02, -1.77, 1.2], "O158": [3.29, -3.2, -0.02], "Ge85": [-3.31, -1.45, -2.75], "Ge115": [3.36, -2.69, 1.63], "O181": [-4.74, 0.93, -0.11]}, "top, those over 0.1 Å from the start": {"H196": [0.0, 0.0, 0.0], "H194": [0.84, -0.12, -0.03], "Cl195": [-1.89, 0.09, -0.44], "Ge91": [0.68, -0.49, -1.78], "O165": [-0.1, -2.03, -1.48], "O187": [-0.86, -1.71, 1.78], "Ge88": [-0.53, 1.34, -2.86], "O145": [2.7, 1.73, 0.14], "O148": [1.92, -1.87, 2.13], "Ge127": [-2.34, -2.55, 1.45], "Ge81": [2.5, -1.6, -2.93], "O164": [-3.85, -1.67, 1.24]}, "end, those over 0.1 Å from the start": {"H196": [1.34, -0.66, 0.56], "H194": [1.82, -0.15, 0.27], "Cl195": [-1.47, 0.04, -0.31], "Ge91": [0.31, -0.38, -1.68], "O156": [0.09, 2.02, 0.98], "O165": [-0.19, -2.06, -1.66], "O187": [-0.68, -1.92, 1.74], "Ge88": [-0.58, 1.43, -3.04], "O148": [2.08, -1.9, 2.45], "Ge94": [-1.77, -2.9, -1.69], "Ge127": [-2.23, -2.64, 1.45], "O137": [0.26, -0.26, 3.73], "Ge81": [2.33, -1.45, -2.77], "O164": [-3.68, -1.65, 1.27], "O158": [3.23, -3.11, 0.11], "Ge115": [3.47, -2.69, 1.79], "O181": [-4.43, 0.84, -0.13]}}, "run_times": ["r²SCAN relaxation in our DFT code (193 atoms): 119 s on 16 vCPUs (AMD EPYC).", "r²SCAN single point with a search for lower states in our DFT code, 5 runs (193 to 195 atoms): 159 to 213 s each on 16 vCPUs (AMD EPYC).", "sketches of the reaction's routes from a model of springs: 4 s on 2 vCPUs (AMD EPYC).", "searches for saddles and their ends with a learned potential, and not DFT (195 atoms): 40 s on one shared H100.", "r²SCAN single point in our DFT code, 3 runs (195 atoms): 69 to 95 s each on 16 vCPUs (AMD EPYC, AMD EPYC 9755, Intel Xeon).", "r²SCAN relaxation of a reaction's end in our DFT code, 7 runs (193 to 195 atoms): 148 to 375 s each on 16 vCPUs (AMD EPYC, Intel Xeon).", "search of the reaction's routes with the learned potential PET-MAD (195 atoms): 368 s on 16 vCPUs (AMD EPYC).", "r²SCAN elastic band in our DFT code (195 atoms): 713 s on 32 vCPUs (AMD EPYC).", "HSE06 relaxation in our DFT code (193 atoms): 317 s on 32 vCPUs (AMD EPYC).", "HSE06 single point with a search for lower states in our DFT code (193 atoms): 48 s on one H200.", "HSE06 relaxation of a reaction's end in our DFT code, 3 runs (193 to 195 atoms): 366 to 448 s each on 32 vCPUs (AMD EPYC 9755, Intel Xeon).", "HSE06 elastic band in our DFT code (195 atoms): 3,356 s on 32 vCPUs (AMD EPYC).", "HSE06 single point with a search for lower states in our DFT code, 4 runs (193 to 195 atoms): 798 to 1,412 s each on 32 vCPUs (AMD EPYC, Intel Xeon).", "HISS single point with a search for lower states in our DFT code, 4 runs (193 to 195 atoms): 852 to 905 s each on 32 vCPUs (AMD EPYC).", "HISS single point with a search for lower states in our DFT code (193 atoms): 60 s on one H200.", "RPBE single point with a search for lower states in our DFT code, 5 runs (193 to 195 atoms): 148 to 247 s each on 16 vCPUs (AMD EPYC, Intel Xeon).", "r²SCAN+rVV10 single point with a search for lower states in our DFT code, 5 runs (193 to 195 atoms): 145 to 278 s each on 16 vCPUs (AMD EPYC, Intel Xeon 6975P-C).", "r²SCAN displacements of hydrogen in our DFT code, 3 runs (195 atoms): 472 to 1,115 s each on 16 vCPUs (AMD EPYC, Intel Xeon)."]}